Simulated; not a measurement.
{"formula": "LaCo2Al3", "space_group": "Cmcm", "property": "orbital make-up of the electronic states", "method": {"name": "r²SCAN, with Löwdin's projections of the states", "program": "our DFT code", "known_error": "In our tests on 61 crystals, our DFT code and VASP agreed within 0.05 eV on a centre and 1 point on a share nine times in ten, but another choice of orbitals often changes a share by 10 to 60% of itself, and typically moves a centre by 0.1 eV, or by 0.3 for an early metal's d and 0.7 for a metal's p."}, "notes": ["Our DFT code projects the states on free atoms' orbitals, made orthogonal by Löwdin's method, and our own script averages over energy, so counts and shares are approximate.", "A shell's centre is the mean energy of the middle 80% of its filled states, over all its element's atoms, and its marks are the means around their 10% and 90% points. Its count includes its share of the bonds, so a formally empty shell has one too.", "Energies are from the Fermi level, and states are counted down to −12 eV, or −17 for La 5d and Al 3p. A shell may have gaps between its marks, so its centre is a mean and needn't be a level. Weight in a distant band can pull a mark far out, and the centre too.", "Densities of states are of both spins, and are converged to about 5%, except beside narrow peaks and in dips. Those at the Fermi level are averaged over about 0.1 eV, so beside a steep edge they take in its tail.", "The rest of the states lies in shells that aren't named, such as most elements' outer s, or in no orbital, as between the atoms. Most metals' empty p shells aren't projected on, so their neighbours' counts and shares take in part of that weight.", "The d shell of La is wide enough to take in part of the neighbours' states, so its weight in the filled states and at the Fermi level can be too high.", "The f shell of La is empty in the free atom, so its count is mixed in from other states, and its weight in the filled states and at the Fermi level depends much on the projection.", "The remaining notes are on the crystal's structure and ground state.", "r²SCAN puts the magnetic metals Cr, Fe and Co too low in energy beside many of their compounds, so one that has been made can seem unstable, most of all where that element is among its competing phases.", "r²SCAN can give a metal moments that are too large, or that the real one lacks, and can choose the wrong order."], "structure": {"cell": {"a": 10.264, "b": 7.944, "c": 5}, "sites": [["La", "4c", 0, 0.1518, 0.25], ["Co", "8e", 0.2979, 0, 0], ["Al", "4c", 0, 0.5634, 0.25], ["Al", "8g", 0.1974, 0.7737, 0.25]], "relaxed_in": "r²SCAN", "starting_structure": "a calculated one from the Alexandria database"}, "values": {"filled_shells": {"La 5d": {"electrons_per_atom": 2.4, "centre_eV": -2.21, "lower_mark_eV": -6.1, "upper_mark_eV": -0.4}, "La 4f": {"electrons_per_atom": 0.2, "centre_eV": -1.59, "lower_mark_eV": -4.3, "upper_mark_eV": -0.3}, "Co 3d": {"electrons_per_atom": 7.9, "centre_eV": -2.3, "lower_mark_eV": -3.9, "upper_mark_eV": -0.9}, "Al 3p": {"electrons_per_atom": 2.3, "centre_eV": -3.19, "lower_mark_eV": -6.8, "upper_mark_eV": -0.9}}, "states_at_the_fermi_level_per_eV_per_atom": 0.35, "mean_states_per_eV_per_atom_in_ranges_from_the_fermi_level": {"−1.5 to 0 eV": 0.71, "−0.3 to 0 eV": 0.35, "0 to 0.3 eV": 0.63, "0 to 1.5 eV": 0.62}, "shares_at_the_fermi_level_percent": {"Co 3d": 47, "La 5d": 24, "Al 3p": 21, "La 4f": 2, "the rest": 7}, "states_at_the_fermi_level_per_eV_per_atom_of_its_element": {"La 5d": 0.49, "La 4f": 0.042, "Co 3d": 0.49, "Al 3p": 0.14}}, "ground_state": {"method": "r²SCAN", "program": "our DFT code", "energy_above_hull_meV_per_atom": 56, "magnetic_order": "antiferromagnetic"}, "notes_on_the_results": {"notes": ["Within 1.5 eV of the Fermi level the density of states, per eV and atom and averaged over about 0.1 eV, is highest (1.17) at −1.20 eV. Within 1.5 eV of the Fermi level it is lowest (0.31) at +0.85 eV."]}, "run_times": {"this_property": ["Our DFT code, r²SCAN single point with density of states (12 atoms, 252 k-points, 1,573-point k-mesh for the density of states, spin-polarised): 1.9 min on 16 vCPUs (AMD EPYC)."]}}